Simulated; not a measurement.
{"formula": "Hf2Nb3Ga4", "space_group": "P2_1/c", "property": "plasma frequency and Fermi velocity", "method": {"name": "r²SCAN", "program": "The DFT code and BoltzTraP2 26.3.1", "known_error": "In our tests on 28 metals, its plasma frequencies missed the measured ones by 13% in the median and were mostly too high, most of all in the magnets Fe and FeSn, at 1.7 and 2.6 times the measured."}, "notes": ["BoltzTraP2 interpolated the bands from 490 irreducible k-points. The sums over the Fermi surface are at 300 K, without spin–orbit coupling. The plasma frequency is Drude's, unscreened. All electrons are taken to have one mean free path λ, which isn't calculated. Correlations that make electrons heavier are left out."], "structure": {"cell": {"a": 7.025, "b": 7.019, "c": 6.832, "beta": 110.02}, "sites": [["Hf", "4e", 0.3122, 0.1662, 0.4354], ["Nb", "2a", 0, 0, 0], ["Nb", "4e", 0.2458, 0.6885, 0.2562], ["Ga", "4e", 0.0215, 0.1275, 0.6339], ["Ga", "4e", 0.4256, 0.5306, 0.6459]], "relaxed_in": "r²SCAN", "starting_structure": "a calculated one from the Alexandria database"}, "values": {"plasma_frequency_eV": 2.41, "rms_fermi_velocity_1e5_m_per_s": 2.66, "resistivity_times_mean_free_path_1e-16_ohm_m2": 24.4, "lowest_plasma_frequency_eV": 2.18, "highest_plasma_frequency_eV": 2.68, "resistivity_times_mean_free_path_along_best_axis_1e-16_ohm_m2": 19.6, "resistivity_times_mean_free_path_along_worst_axis_1e-16_ohm_m2": 29.0}, "ground_state": {"method": "r²SCAN", "program": "dft", "energy_above_hull_meV_per_atom": 0, "magnetic_order": "none"}, "notes_on_the_results": {"notes": ["The plasma frequency is 2.68 eV along a, 2.35 along b and 2.18 normal to the ab plane, with a root mean square of 2.41. On their own k-mesh, these sums have 0.55 states per eV and atom at the Fermi level.", "The resistivity times λ is 19.6 × 10⁻¹⁶ Ω m² at 3° from a, 26.6 along b and 29.0 at 3° from the normal to the ab plane, with a harmonic mean of 24.4."]}, "run_times": {"this_property": ["r²SCAN single point with band energies, 5 runs (18 atoms, 150 k-points): from 19 s (bands at 75 k-points) to 61 s (bands at 320 k-points) on 16 vCPUs (AMD EPYC), summing to 3.5 min.", "BoltzTraP2, band interpolation and Boltzmann transport, 3 runs (18 atoms, 8 bands): from 2 s (75 irreducible k-points) to 4 s (490 irreducible k-points) on 4 vCPUs (AMD EPYC), summing to 8 s.", "Together these used 57 vCPU-minutes."]}}